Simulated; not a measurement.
{"material": "amorphous Al₂Sn₂O₇ on monolayer WSe₂", "family": "amorphous insulators on monolayer channels", "design": {"channel": "WSe2", "host": "Sn", "guest": "Al", "share": 0.5, "nitrogen": 0}, "what": "one periodic stack of amorphous Al₂Sn₂O₇ and monolayer WSe₂, with two interfaces", "formula": "Al24Sn24W12H8O88Se24", "method": "A stack is periodic, with one perfect trigonal prismatic sheet of 12 formula units between the two faces of a film of the insulator. The film was melted and quenched alone by the learned potential PET-MAD, with every mass set to 25 u, and four hydrogens on each face, which extra anions balance (two H₂O in an oxide). Restraints kept it within 21 Å, the anions apart, and each hydrogen on an anion near its face. That potential, with D3's dispersion, laid the sheet on the film and set the stack's height. Then r²SCAN+rVV10 relaxed its atoms for up to about eight steps at Γ, and r²SCAN at one other k-point lined up the sheet and the film's middle by the potentials at their atoms. The insulator's edges are medians over 6 cells of the glass alone, which PET-MAD quenched and r²SCAN relaxed. They are from PBE0 with 1/ε∞ of exact exchange, in one snapshot of PET-MAD's zero-point and 300 K vibrations. The sheet is cut from the 2H crystal, as r²SCAN+rVV10 relaxes that. Its edges are the free sheet's in HSE06, each moved as spin–orbit coupling moves r²SCAN's. The code is our DFT code, but for the crystal, the spin–orbit shifts and the glass's ε∞, which are VASP's.", "check_against_measurements": {"summary": "This method failed its check, against 20 barriers for holes by photoemission on MoS₂ and WS₂ of one or more layers. A change of insulator was 1.31 eV off (root mean square), where 0.5 was allowed and predicting no change gives 1.28. The values were 1.0 eV off, and the worst, one each of TiO₂ and ZnO, 2.5 eV. Three changes of channel on silica were 0.95 eV off, against 0.57. Six conduction edges by internal photoemission were from 0.4 eV too low to 1.4 eV too high. These figures are from before hydrogen was tethered to the anions in the melt. The channel's gap, which the barrier for electrons subtracts, is unchecked, as are the density, the permittivity and the bonds.", "properties": {}}, "caveats": ["The barriers rest on the dipoles of the film's faces, which the potential and the assumed amount of hydrogen set, and the standard errors leave that out. The potential feels no long-range field, and nothing keeps a film unpolarised. So a stack's barriers are for the film's middle, between faces whose own can differ by 2 eV. An insulator that is grown on a sheet may meet it quite differently, and its screening of the sheet's gap isn't included.", "A stack has a gap if r²SCAN gives it over 0.3 eV at its one k-point. The others are averaged in, and the mean is unsound if they are the majority.", "By our own rule, a cell is partly crystallised if its cations' strongest Bragg peak is over half a perfect crystal's. Glassy ones have 0.15 to 0.4 of it, and some lie between.", "The hybrid's gaps of these glasses can miss those of real films by about 2 eV either way. Silica's is 9.9 eV against a measured 8.9 (Afanas'ev and Stesmans, 2000).", "The quick quench leaves defects in some films, such as molecules of water, or silicon with under four anions."], "this_stack": {"electron_barrier_ev": -0.878, "hole_barrier_ev": 3.454, "r2scan_gap_at_one_k_point_ev": 1.094}, "mean_of_all_stacks": {"electron_barrier_ev": -1.092, "hole_barrier_ev": 3.667, "percent_with_a_gap": 81.25}, "partly_crystallised": false, "strongest_bragg_peak_of_the_cations": 0.223, "closest_pair_across_without_hydrogen": {"atoms": "Se–O", "angstrom": 2.98}, "hydrogens_on_no_anion": 0, "quench_ps": 15.6, "structure_from_learned_potential": {"lattice_angstrom": [[11.424, 0.0, 0.0], [-5.712, 9.894, 0.0], [0.0, 0.0, 26.03]], "sites_fractional": [["W", 0.1863, 0.6778, 0.0564], ["Se", 0.8508, 0.3425, 0.9935], ["Se", 0.8513, 0.3428, 0.1205], ["W", 0.3515, 0.0101, 0.0571], ["Se", 0.0179, 0.6761, 0.9925], ["Se", 0.0203, 0.679, 0.1194], ["W", 0.1848, 0.1779, 0.0573], ["Se", 0.8501, 0.8438, 0.9934], ["Se", 0.8519, 0.8422, 0.1217], ["W", 0.3507, 0.5105, 0.0573], ["Se", 0.0173, 0.1764, 0.9943], ["Se", 0.0193, 0.1786, 0.1219], ["W", 0.5177, 0.8431, 0.058], ["Se", 0.1842, 0.5096, 0.9929], ["Se", 0.1847, 0.5117, 0.1211], ["W", 0.5171, 0.3436, 0.0574], ["Se", 0.1855, 0.0112, 0.9931], ["Se", 0.1827, 0.0096, 0.1198], ["W", 0.6844, 0.6767, 0.0575], ["Se", 0.3513, 0.3439, 0.9933], ["Se", 0.3504, 0.3445, 0.1211], ["W", 0.8527, 0.0098, 0.0586], ["Se", 0.5182, 0.6775, 0.9936], ["Se", 0.5175, 0.6763, 0.1216], ["W", 0.6844, 0.176, 0.0577], ["Se", 0.3542, 0.8452, 0.993], ["Se", 0.3507, 0.8439, 0.1213], ["W", 0.8515, 0.5105, 0.0568], ["Se", 0.5191, 0.1767, 0.9934], ["Se", 0.5174, 0.1771, 0.121], ["W", 0.0173, 0.8435, 0.0563], ["Se", 0.6843, 0.5097, 0.9934], ["Se", 0.6842, 0.5097, 0.121], ["W", 0.0189, 0.3442, 0.0573], ["Se", 0.6866, 0.0092, 0.9954], ["Se", 0.6848, 0.0099, 0.1219], ["O", 0.5771, 0.3881, 0.7862], ["O", 0.4398, 0.3148, 0.2311], ["Al", 0.2179, 0.6195, 0.6984], ["Al", 0.4243, 0.1421, 0.6507], ["O", 0.8916, 0.1506, 0.6023], ["O", 0.1076, 0.5327, 0.465], ["O", 0.0558, 0.0652, 0.4424], ["O", 0.1129, 0.6992, 0.3852], ["O", 0.9527, 0.4123, 0.5728], ["Al", 0.8931, 0.945, 0.418], ["O", 0.5887, 0.0365, 0.8978], ["O", 0.6791, 0.188, 0.6228], ["O", 0.5503, 0.3766, 0.4841], ["O", 0.8697, 0.2026, 0.6922], ["Sn", 0.0865, 0.3841, 0.3066], ["O", 0.887, 0.2058, 0.8966], ["O", 0.616, 0.7095, 0.7586], ["Al", 0.4821, 0.9212, 0.4588], ["O", 0.0936, 0.8623, 0.7461], ["O", 0.8266, 0.5978, 0.7707], ["O", 0.3219, 0.0342, 0.2261], ["O", 0.0096, 0.3498, 0.7999], ["O", 0.0788, 0.6067, 0.7355], ["O", 0.9301, 0.2559, 0.2646], ["O", 0.5904, 0.9503, 0.707], ["Al", 0.1697, 0.6662, 0.3257], ["O", 0.6422, 0.5921, 0.4093], ["O", 0.186, 0.9783, 0.3602], ["O", 0.1137, 0.6939, 0.5508], ["Sn", 0.9671, 0.5162, 0.419], ["O", 0.5213, 0.1864, 0.7063], ["Sn", 0.7562, 0.0984, 0.2794], ["Al", 0.8546, 0.2792, 0.6233], ["O", 0.0494, 0.0943, 0.537], ["O", 0.2389, 0.8145, 0.2935], ["O", 0.8013, 0.0151, 0.4469], ["O", 0.6491, 0.6905, 0.6255], ["O", 0.8901, 0.5324, 0.2151], ["Sn", 0.516, 0.0966, 0.3721], ["O", 0.8072, 0.7974, 0.4618], ["O", 0.4918, 0.8603, 0.8046], ["Sn", 0.4762, 0.403, 0.4142], ["O", 0.3305, 0.8998, 0.7243], ["Sn", 0.8631, 0.0567, 0.5321], ["O", 0.6583, 0.9692, 0.5412], ["Al", 0.5774, 0.0194, 0.8319], ["Al", 0.9813, 0.6908, 0.7329], ["Al", 0.8648, 0.2693, 0.8381], ["O", 0.4191, 0.9903, 0.6269], ["O", 0.4214, 0.5244, 0.454], ["O", 0.5515, 0.1925, 0.5265], ["Sn", 0.5622, 0.0578, 0.5703], ["O", 0.2934, 0.1553, 0.7618], ["Sn", 0.5145, 0.1945, 0.2486], ["O", 0.8677, 0.6477, 0.5712], ["Sn", 0.8269, 0.5136, 0.2983], ["Sn", 0.9885, 0.5896, 0.6125], ["Al", 0.8179, 0.6688, 0.4136], ["Sn", 0.0123, 0.7784, 0.5171], ["O", 0.4778, 0.8079, 0.6112], ["O", 0.9112, 0.6366, 0.4612], ["O", 0.4118, 0.0978, 0.3125], ["Sn", 0.9769, 0.389, 0.7314], ["Sn", 0.6349, 0.557, 0.743], ["O", 0.8204, 0.6858, 0.2757], ["Sn", 0.5972, 0.7073, 0.4562], ["Al", 0.4608, 0.2096, 0.767], ["O", 0.2623, 0.5539, 0.553], ["O", 0.5281, 0.8172, 0.4297], ["O", 0.8844, 0.8137, 0.3725], ["Al", 0.1811, 0.1789, 0.4895], ["Sn", 0.8724, 0.7966, 0.6206], ["O", 0.9483, 0.05, 0.3556], ["O", 0.6763, 0.5037, 0.6782], ["O", 0.2266, 0.4222, 0.2456], ["Al", 0.2307, 0.9594, 0.2899], ["O", 0.3988, 0.4287, 0.686], ["Al", 0.5306, 0.7983, 0.7519], ["O", 0.2879, 0.1626, 0.5384], ["O", 0.3739, 0.9343, 0.4107], ["O", 0.9481, 0.7007, 0.6665], ["O", 0.6083, 0.0872, 0.2364], ["O", 0.3901, 0.7158, 0.7089], ["Sn", 0.9073, 0.8992, 0.3022], ["O", 0.2267, 0.5529, 0.3371], ["Al", 0.2225, 0.3323, 0.6813], ["O", 0.5242, 0.1171, 0.7967], ["Al", 0.3715, 0.5051, 0.5198], ["Sn", 0.6717, 0.1434, 0.7316], ["O", 0.1471, 0.8939, 0.4676], ["Sn", 0.3025, 0.7388, 0.5684], ["O", 0.4935, 0.285, 0.6109], ["Al", 0.6172, 0.7967, 0.5793], ["O", 0.7695, 0.9328, 0.2691], ["O", 0.7806, 0.3426, 0.7468], ["Sn", 0.0766, 0.4067, 0.5197], ["O", 0.6876, 0.3317, 0.2829], ["O", 0.5503, 0.2677, 0.4022], ["Sn", 0.3536, 0.3829, 0.2801], ["Al", 0.1943, 0.8681, 0.4079], ["O", 0.1427, 0.2289, 0.6257], ["O", 0.9616, 0.3444, 0.3777], ["Al", 0.9721, 0.1321, 0.6599], ["O", 0.0129, 0.5366, 0.2951], ["Sn", 0.1524, 0.1305, 0.3758], ["O", 0.0581, 0.9024, 0.5812], ["O", 0.294, 0.2375, 0.4294], ["O", 0.798, 0.8756, 0.5686], ["O", 0.4067, 0.898, 0.5212], ["O", 0.2461, 0.0799, 0.6509], ["Al", 0.6218, 0.2723, 0.4654], ["Al", 0.1587, 0.0938, 0.5891], ["Al", 0.435, 0.8706, 0.6703], ["O", 0.6085, 0.0984, 0.4456], ["O", 0.2099, 0.3461, 0.5052], ["O", 0.8338, 0.5436, 0.3725], ["Al", 0.4617, 0.2879, 0.5427], ["O", 0.798, 0.3754, 0.8515], ["O", 0.6932, 0.1068, 0.3519], ["O", 0.1609, 0.4454, 0.6951], ["O", 0.9181, 0.2328, 0.4945], ["O", 0.2026, 0.6889, 0.6393], ["Sn", 0.1379, 0.0402, 0.718], ["Al", 0.7517, 0.426, 0.7982], ["O", 0.7959, 0.348, 0.4486], ["O", 0.0924, 0.1888, 0.7173], ["O", 0.744, 0.115, 0.8017], ["O", 0.9499, 0.9638, 0.6685], ["Sn", 0.5337, 0.4797, 0.6299], ["O", 0.4453, 0.4384, 0.5618], ["O", 0.0804, 0.9604, 0.2687], ["O", 0.4732, 0.4207, 0.3376], ["O", 0.1845, 0.2694, 0.3249], ["O", 0.9178, 0.4343, 0.6617], ["Sn", 0.82, 0.1899, 0.4225], ["O", 0.5256, 0.686, 0.5286], ["H", 0.8241, 0.6866, 0.2385], ["H", 0.9776, 0.5475, 0.2288], ["H", 0.2735, 0.0637, 0.2042], ["H", 0.8493, 0.4439, 0.1988], ["H", 0.3711, 0.8991, 0.7577], ["H", 0.2344, 0.8799, 0.7322], ["H", 0.6829, 0.0946, 0.9067], ["H", 0.9418, 0.1644, 0.893]]}, "structure_after_r2scan": {"lattice_angstrom": [[11.424, 0.0, 0.0], [-5.712, 9.894, 0.0], [0.0, 0.0, 26.03]], "sites_fractional": [["W", 0.2077, 0.7059, 0.0588], ["Se", 0.8713, 0.3697, 0.9956], ["Se", 0.8735, 0.3705, 0.123], ["W", 0.373, 0.037, 0.0598], ["Se", 0.0391, 0.7039, 0.9946], ["Se", 0.0418, 0.707, 0.1222], ["W", 0.2064, 0.2072, 0.0591], ["Se", 0.8714, 0.8719, 0.9952], ["Se", 0.8732, 0.8703, 0.124], ["W", 0.3726, 0.5385, 0.0593], ["Se", 0.0394, 0.2049, 0.9954], ["Se", 0.0413, 0.2064, 0.1245], ["W", 0.539, 0.8712, 0.0604], ["Se", 0.2059, 0.5378, 0.9949], ["Se", 0.2063, 0.5392, 0.1235], ["W", 0.5382, 0.3714, 0.0601], ["Se", 0.2071, 0.0389, 0.9952], ["Se", 0.2031, 0.0383, 0.1213], ["W", 0.7055, 0.7051, 0.0596], ["Se", 0.3738, 0.3725, 0.9949], ["Se", 0.3715, 0.3729, 0.1236], ["W", 0.8747, 0.0387, 0.0605], ["Se", 0.5394, 0.706, 0.9954], ["Se", 0.5386, 0.7039, 0.1242], ["W", 0.7056, 0.2035, 0.0607], ["Se", 0.3749, 0.8727, 0.995], ["Se", 0.372, 0.8705, 0.1243], ["W", 0.8728, 0.5381, 0.0594], ["Se", 0.5401, 0.2045, 0.9961], ["Se", 0.5384, 0.2047, 0.1246], ["W", 0.038, 0.8706, 0.0585], ["Se", 0.7052, 0.5375, 0.9956], ["Se", 0.7054, 0.5385, 0.1235], ["W", 0.0401, 0.3713, 0.0594], ["Se", 0.7075, 0.0375, 0.9976], ["Se", 0.7073, 0.0369, 0.1248], ["O", 0.5723, 0.3821, 0.785], ["O", 0.433, 0.3069, 0.231], ["Al", 0.2134, 0.6118, 0.6981], ["Al", 0.4186, 0.1349, 0.6498], ["O", 0.8866, 0.1436, 0.6016], ["O", 0.1002, 0.5266, 0.4655], ["O", 0.0517, 0.0569, 0.4424], ["O", 0.1076, 0.6917, 0.386], ["O", 0.9499, 0.4066, 0.5726], ["Al", 0.8888, 0.9375, 0.4181], ["O", 0.5784, 0.0237, 0.8967], ["O", 0.6747, 0.1823, 0.6201], ["O", 0.5451, 0.3698, 0.4835], ["O", 0.8641, 0.196, 0.6912], ["Sn", 0.0821, 0.3785, 0.307], ["O", 0.8771, 0.1939, 0.8964], ["O", 0.6128, 0.7033, 0.7577], ["Al", 0.4779, 0.9136, 0.4576], ["O", 0.0876, 0.8564, 0.7458], ["O", 0.8219, 0.5909, 0.7698], ["O", 0.3175, 0.0241, 0.2265], ["O", 0.0021, 0.3394, 0.7987], ["O", 0.0745, 0.6001, 0.735], ["O", 0.9273, 0.2456, 0.266], ["O", 0.587, 0.9444, 0.7053], ["Al", 0.1664, 0.659, 0.3269], ["O", 0.6378, 0.5851, 0.4086], ["O", 0.1888, 0.9763, 0.3609], ["O", 0.1087, 0.6891, 0.5506], ["Sn", 0.9609, 0.5077, 0.418], ["O", 0.5166, 0.179, 0.7051], ["Sn", 0.7514, 0.0901, 0.2784], ["Al", 0.8495, 0.2724, 0.6226], ["O", 0.044, 0.0889, 0.5366], ["O", 0.2363, 0.8089, 0.2961], ["O", 0.7969, 0.0078, 0.447], ["O", 0.6429, 0.6826, 0.6247], ["O", 0.888, 0.5475, 0.2153], ["Sn", 0.5103, 0.0892, 0.3705], ["O", 0.8023, 0.7894, 0.4619], ["O", 0.4831, 0.8543, 0.8018], ["Sn", 0.4709, 0.3958, 0.4132], ["O", 0.3268, 0.8929, 0.7237], ["Sn", 0.8574, 0.0493, 0.5315], ["O", 0.6532, 0.9622, 0.5411], ["Al", 0.5705, 0.0115, 0.8312], ["Al", 0.9772, 0.6846, 0.7326], ["Al", 0.8591, 0.2586, 0.8383], ["O", 0.4143, 0.9834, 0.6259], ["O", 0.4167, 0.5173, 0.4535], ["O", 0.5427, 0.1834, 0.5255], ["Sn", 0.5561, 0.0504, 0.569], ["O", 0.2888, 0.1483, 0.7595], ["Sn", 0.5114, 0.1876, 0.2443], ["O", 0.8611, 0.6381, 0.571], ["Sn", 0.8248, 0.5074, 0.2962], ["Sn", 0.9847, 0.5835, 0.6122], ["Al", 0.8133, 0.6605, 0.4123], ["Sn", 0.0048, 0.7693, 0.5159], ["O", 0.4718, 0.8003, 0.6104], ["O", 0.9038, 0.6272, 0.4607], ["O", 0.4118, 0.0956, 0.3107], ["Sn", 0.9705, 0.382, 0.7309], ["Sn", 0.632, 0.5508, 0.7422], ["O", 0.8092, 0.6794, 0.278], ["Sn", 0.5925, 0.6992, 0.4556], ["Al", 0.4563, 0.2033, 0.7659], ["O", 0.2575, 0.5482, 0.5519], ["O", 0.5249, 0.8099, 0.4286], ["O", 0.8839, 0.8079, 0.3731], ["Al", 0.1757, 0.1725, 0.4889], ["Sn", 0.866, 0.7878, 0.6197], ["O", 0.9431, 0.0422, 0.3561], ["O", 0.6706, 0.4967, 0.6772], ["O", 0.2232, 0.4211, 0.247], ["Al", 0.2307, 0.955, 0.2898], ["O", 0.3917, 0.4191, 0.685], ["Al", 0.5267, 0.7922, 0.7504], ["O", 0.2819, 0.1556, 0.5377], ["O", 0.3702, 0.926, 0.4096], ["O", 0.9443, 0.6949, 0.666], ["O", 0.6033, 0.0773, 0.2363], ["O", 0.386, 0.7088, 0.7075], ["Sn", 0.9027, 0.8915, 0.3023], ["O", 0.2213, 0.5448, 0.3398], ["Al", 0.2152, 0.3236, 0.6812], ["O", 0.5211, 0.1129, 0.796], ["Al", 0.3665, 0.499, 0.5191], ["Sn", 0.6657, 0.136, 0.732], ["O", 0.1428, 0.8851, 0.4675], ["Sn", 0.2964, 0.7321, 0.5677], ["O", 0.4883, 0.2779, 0.61], ["Al", 0.6114, 0.7897, 0.5786], ["O", 0.7642, 0.9241, 0.2704], ["O", 0.7743, 0.3359, 0.7455], ["Sn", 0.0709, 0.399, 0.5192], ["O", 0.6844, 0.3276, 0.2792], ["O", 0.5425, 0.2583, 0.4019], ["Sn", 0.3461, 0.3729, 0.2792], ["Al", 0.1906, 0.8613, 0.4075], ["O", 0.1368, 0.2203, 0.6255], ["O", 0.9579, 0.3361, 0.3789], ["Al", 0.9647, 0.1238, 0.6594], ["O", 0.009, 0.5282, 0.2973], ["Sn", 0.1472, 0.1228, 0.3754], ["O", 0.0503, 0.8944, 0.5799], ["O", 0.2878, 0.2325, 0.4291], ["O", 0.7919, 0.8682, 0.5683], ["O", 0.4018, 0.8895, 0.5201], ["O", 0.2401, 0.0702, 0.6495], ["Al", 0.615, 0.2638, 0.4647], ["Al", 0.1525, 0.0861, 0.5883], ["Al", 0.4307, 0.864, 0.6694], ["O", 0.6039, 0.0908, 0.4455], ["O", 0.2047, 0.3401, 0.5043], ["O", 0.8287, 0.5358, 0.3711], ["Al", 0.4558, 0.2808, 0.5418], ["O", 0.7934, 0.3659, 0.8501], ["O", 0.689, 0.102, 0.3514], ["O", 0.1553, 0.4376, 0.6949], ["O", 0.9118, 0.2256, 0.4942], ["O", 0.1967, 0.6798, 0.6388], ["Sn", 0.132, 0.0322, 0.7165], ["Al", 0.7462, 0.4181, 0.7979], ["O", 0.7894, 0.3403, 0.4481], ["O", 0.085, 0.1795, 0.717], ["O", 0.7378, 0.1053, 0.8005], ["O", 0.9437, 0.9553, 0.6676], ["Sn", 0.5271, 0.4719, 0.6292], ["O", 0.4393, 0.4311, 0.5611], ["O", 0.0777, 0.9539, 0.2707], ["O", 0.4658, 0.4155, 0.3374], ["O", 0.1781, 0.2601, 0.3242], ["O", 0.9122, 0.4275, 0.661], ["Sn", 0.8135, 0.1818, 0.422], ["O", 0.5205, 0.6793, 0.5279], ["H", 0.7909, 0.6742, 0.2414], ["H", 0.9856, 0.5894, 0.2198], ["H", 0.2657, 0.0453, 0.2026], ["H", 0.8633, 0.4641, 0.1962], ["H", 0.3661, 0.8882, 0.7572], ["H", 0.2317, 0.8735, 0.7315], ["H", 0.6712, 0.0813, 0.9074], ["H", 0.9161, 0.1365, 0.895]]}, "definitions": "The barrier for holes is the channel's valence edge less the insulator's, and that for electrons is the insulator's conduction edge less the channel's. By our own rule, the glass's valence edge passes over one filled level for every 20 anions, which in oxides usually puts it 0.2 to 0.7 eV under the highest, and with nitrogen can put it further. Its conduction edge passes over up to as many empty levels that are spread over fewer than ten atoms.", "run_times": ["r²SCAN and HSE06 on the channel in our DFT code, 2 runs (3 to 12 atoms): 24 to 45 s each on 16 vCPUs (AMD EPYC, Intel Xeon).", "melt, quench and vibrations of the glass with PET-MAD, 6 runs (121 atoms): 2,527 to 3,013 s each on 4 vCPUs (AMD EPYC).", "r²SCAN relaxation of the glass in our DFT code, 6 runs (121 atoms): 102 to 208 s each on 16 vCPUs (AMD EPYC, Intel Xeon).", "levels of the glass in our DFT code, once with HSE06 and twice with dielectric-dependent PBE0, 6 runs (121 atoms): 276 to 430 s each on 16 vCPUs (AMD EPYC, Intel Xeon).", "melt and quench of the film with PET-MAD, 16 runs (144 atoms): 839 to 2,381 s each on 4 vCPUs (AMD EPYC, Intel Xeon).", "relaxation of the sheet on the film with PET-MAD and D3, 16 runs (180 atoms): 289 to 838 s each on 4 vCPUs (AMD EPYC, Intel Xeon).", "r²SCAN+rVV10 relaxation of the stack in our DFT code, 16 runs (180 atoms): 81 to 252 s each on 16 vCPUs (AMD EPYC, Intel Xeon)."]}